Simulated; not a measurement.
{"formula": "MgHgSe2", "space_group": "P2_1/m", "property": "effective masses", "method": {"name": "r²SCAN+rVV10 without spin–orbit coupling or phonons, as the bare bands' conductivity masses, averaged over each edge's carriers at 300 K", "program": "The DFT code and BoltzTraP2 26.3.1", "known_error": "In our tests against HSE06 with spin–orbit coupling, r²SCAN's mean masses were 8% off for the electrons of 12 semiconductors and 13% off for the holes of nine, which were mostly too light."}, "notes": ["A carrier's mass is the harmonic mean over directions.", "The distance to the next band is the least at one k-point, among the states within 0.1 eV of the edge.", "Spin–orbit coupling on its heavy atoms can change the masses markedly.", "The remaining notes are on the crystal's structure and ground state.", "Without spin–orbit coupling, a narrow gap in r²SCAN+rVV10 of a compound of Sb, Te, Hg or Tl can be too wide as well as too narrow."], "caution": "The crystal's structure or ground state is in some doubt; see the notes after the results.", "values": {"electron_mass_mₑ": 0.12, "electron_masses_by_direction_mₑ": {"at 18° from [10−1]": 0.073, "at 13° from [101]": 0.11, "along b": 0.35}, "electron_density_of_states_mass_mₑ": 0.14, "effective_density_of_conduction_states_at_300_K_per_cm3": 1.3e+18, "conduction_bottom_at": "Γ", "distance_to_the_next_conduction_band_eV": 0.72, "hole_mass_mₑ": 0.42, "hole_masses_by_direction_mₑ": {"at 6° from the normal to the bc plane": 0.16, "at 6° from c": 1.5, "along b": 11}, "hole_density_of_states_mass_mₑ": 1.6, "effective_density_of_valence_states_at_300_K_per_cm3": 5e+19, "valence_top_at": "Γ", "distance_to_the_next_valence_band_eV": 0.0}, "structure": {"cell": {"a": 4.024, "b": 6.781, "c": 7.113, "beta": 91.62}, "sites": [["Mg", "2a", 0, 0, 0], ["Hg", "2e", 0.3893, 0.25, 0.4735], ["Se", "2e", 0.5055, 0.25, 0.1281], ["Se", "2e", 0.9332, 0.25, 0.709]], "relaxed_in": "r²SCAN+rVV10", "starting_structure": "a calculated one from the Alexandria database"}, "ground_state": {"method": "r²SCAN+rVV10", "program": "dft", "energy_above_hull_meV_per_atom": 52, "magnetic_order": "none"}, "notes_on_the_results": {"notes": ["The remaining notes are on the crystal's structure and ground state.", "Another structure of this formula, one from Alexandria in space group Pmn2_1, lies 18 meV per atom below the crystal."]}, "run_times": {"this_property": ["r²SCAN+rVV10 single point with band energies, 5 runs (8 atoms, 128 k-points): from 9 s (bands at 84 k-points) to 12 s (bands at 320 k-points) on 16 vCPUs (AMD EPYC), summing to 52 s.", "BoltzTraP2, band interpolation and Boltzmann transport (8 atoms, 3 bands, 572 irreducible k-points): 11 s on 4 vCPUs (Intel Xeon).", "Together these used 15 vCPU-minutes."]}}